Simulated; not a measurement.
{"property": "adsorption energy", "adsorbate": "AsH3", "adsorbate_name": "arsine", "adsorbate_formula": "H3As", "surface": "bare NiAl(110)", "series": ["Adsorption of the hydrides of Ge, As, Se and Br on bare NiAl(110), changing the element", "Adsorption of the hydrides of group 15 on bare NiAl(110), changing the element", "Adsorption of the compounds MH3 on bare NiAl(110), changing the central atom M", "Adsorption of AsH3 on bare silicides and aluminides, changing the compound"], "definition": "The energy of the slab with one adsorbate, less those of the relaxed clean slab and the free adsorbate, so that a negative one means binding. It has no zero-point, thermal or spin–orbit term.", "method": "Plane-wave PAW DFT, with a dipole correction and Gaussian smearing of 0.2 eV, extrapolated to none. r²SCAN+rVV10 relaxed the slabs at a cutoff of 570 eV with a shifted 2×2 mesh, and their energies are single points with a Γ-centred 3×3 mesh. rev-vdW-DF2, vdW-DF2 and RPBE each relaxed the lowest structure and its references again, with no search of its own (so a looser form may be lower in it) and with the slab scaled to its own lattice, at 510 eV (570 for vdW-DF2). The free adsorbate is in a box, at Γ with 0.01 eV of smearing. The DFT code's cutoffs are the middle of a smooth edge, and its single points have its search for lower electronic states. The slab's runs have no spin.", "slab": "The slab was cut from the bulk crystal, with 4 atomic layers. The lowest 2 are held at the bulk's places. Its cell has 32 Ni and 32 Al, and one adsorbate on one side, which is 1.08 per nm².", "search": "The learned potential PET-MAD with D3 and another learned potential proposed poses from 208 starts and 48 further moves. DFT took a few steps in 11 trials, and went on to relax 5. The search was for the whole molecule, and didn't look for its reactions, whose products may lie much lower. Starts were put in contact, so a barrier may lie between the gas and a structure here.", "known_errors": "Against 16 measured energies of NH₃ and small organic molecules on Cu, Ag, Au and Pt, r²SCAN+rVV10 failed our check. It missed them by 0.22 eV on average (31% of their mean), always binding too strongly, and changes between like cases by 0.22 eV (42%). The other methods' errors in the energies were 11% in rev-vdW-DF2, 34% in vdW-DF2 and 55% in RPBE (4 cases). None of those adsorbates had As. Against the RPA on its own structures, on Cu, Ru, Mo and TiN, r²SCAN+rVV10 bound molecules more strongly by 0.42 eV on average (44%, in 38 cases), and atoms and radicals by 0.45 eV (12%, in 17). rev-vdW-DF2 did so by 21% and 13%. In 70 random cases, two searches that were at least as thorough as this one differed by over 0.05 eV in five (by up to 1.2 eV, or about 50%), and in a sixth only one of them found a minimum with the molecule whole. So a lower structure is missed in a few per cent or more. In 25 cases, 1.3 to 2 times the area moved the energy by 0.02 eV on average (1%), and 0.19 at most. On ten metallic faces two more held layers moved CO's and O's energies by 0.06 eV on average (2%), and by 0.13 at most.", "adsorption_energy_eV": {"r²SCAN+rVV10": -0.75, "rev-vdW-DF2": -0.59, "vdW-DF2": -0.16, "RPBE": -0.18}, "agreement": "The 4 functionals agree on the sign. They span 0.59 eV, or 79% of r²SCAN+rVV10's value.", "lower_product_from_another_start": {"about": "So in r²SCAN+rVV10 the whole adsorbate is at best metastable. The barrier to this wasn't calculated and may be high, and other products may lie lower.", "binding": "It is split into AsH (bonded to the surface's Al and Ni) and 2 × H (bonded to the surface's Ni). Within the adsorbate 2 As–H bonds opened.", "energy_from_the_same_zero_eV": {"r²SCAN+rVV10": -2.19, "rev-vdW-DF2": -1.77, "vdW-DF2": -0.59, "RPBE": -1.17}}, "in_r²SCAN+rVV10": {"geometry": {"about": "A bond here is a distance within 0.4 Å of the sum of two covalent radii, or 0.3 Å with H.", "binding": "Its As is bonded to 1 Ni of the surface.", "bonds_to_the_surface": {"adsorbate As (which had bonds to 3 H) to surface Ni": {"ang": [2.3], "bond_index_ICOBI": [0.33]}}, "height_of_its_lowest_As_over_the_outermost_Al_and_Ni_ang": 2.42, "its_most_changed_bonds_free_and_adsorbed_ang": {"As–H": [[1.516, 1.512], [1.516, 1.512], [1.516, 1.513]]}, "angles_free_and_adsorbed_deg": {"at its bonded As": [[91.4, 91.4, 91.5], [96.5, 96.9, 97.1]]}, "largest_move_in_the_slab_but_for_H_ang": {"Ni": 0.22}, "shortest_distance_to_its_periodic_images_ang": 7.87}, "parts_of_the_energy_eV": {"straining_the_slab": 0.2, "straining_the_adsorbate": 0.05, "joining_the_two_in_those_shapes": -1.0}, "rVV10's_term_within_the_whole_eV": -0.21, "bader_charges_e": {"net_on_the_adsorbate's_atoms": 0.12, "at_its_closest_bonds_before_and_after": {"adsorbate As (which had bonds to 3 H)": [0.75, 0.79], "surface Ni": [-1.81, -1.43]}}, "dipole_of_the_free_adsorbate_debye": 0.24, "work_function_clean_and_covered_eV": [4.87, 4.18], "d_band_centre_of_the_clean_site_from_the_fermi_level_eV": {"Ni": -1.65}, "vibrations": {"about": "Harmonic and unscaled. The slab is fixed but for atoms bonded to the adsorbate (unless 6.5 or more times as heavy as their partner), so some modes are partly the slab's. The zero-point change is with all of it fixed. The adsorbed list has only modes with over 12% of their kinetic energy on the adsorbate, so it may lack the As–Ni stretching against the surface, in which mostly the slab's lighter atom moves. Modes against the surface are rough, and those under 100 cm⁻¹ aren't listed.", "free_per_cm": [2204, 2204, 2187, 1021, 1020, 929], "adsorbed_per_cm": [2182, 2177, 2167, 991, 985, 911, 435, 426, 243, 104], "change_of_zero_point_energy_on_adsorption_eV": 0.06}, "other_relaxed_structures": [{"binding": "Its As is bonded to 1 Al of the surface.", "closest_bonds": ["adsorbate As (which had bonds to 3 H) to surface Al, 2.69 Å"], "energy_from_the_same_zero_eV": -0.36}], "structure": {"about": "In Å, from the slab's nearest atom, with z along the outward normal.", "cell_ang": [[11.43, 0.0, 0.0], [-5.715, 8.082, 0.0], [0.0, 0.0, 23.0]], "adsorbate": ["As -0.04 0.00 2.30", "H -0.69 1.15 3.05", "H -0.74 -1.11 3.05", "H 1.25 -0.03 3.09"], "nearest_atoms_of_the_slab": ["Ni 0.00 0.00 0.00", "Al -1.47 2.05 -0.08", "Al -1.46 -2.05 -0.08", "Al 1.46 2.05 -0.07", "Al 1.47 -2.05 -0.07", "Ni 2.90 0.00 -0.22", "Ni -2.90 0.00 -0.22", "Ni 0.00 4.03 -0.22", "Ni 0.00 -4.03 -0.21", "Al -1.42 0.00 -2.08"]}}, "as_the_other_functionals_relaxed_it": {"rev-vdW-DF2": {"lattice_longer_by_percent": 0.8, "bond_from_its_As_to_Ni_ang": 2.34}, "vdW-DF2": {"lattice_longer_by_percent": 2.8, "bond_from_its_As_to_Ni_ang": 2.51}, "RPBE": {"lattice_longer_by_percent": 2.1, "bond_from_its_As_to_Ni_ang": 2.38}}, "orbital_levels_from_the_vacuum_eV": {"about": "An empty level within 1.2 eV of the vacuum is left out.", "r²SCAN+rVV10": {"free_adsorbate": {"highest_filled": -7.06}}}, "runs_below": "They are those on the slab with its adsorbate, and any that ran out of memory. The references' had like inputs, and are left out with their warnings. The first steps were stopped after six on purpose, which the DFT code can call a failure.", "run_times": ["relaxations with a learned potential, and not DFT (68 atoms): 16 s on one shared H100.", "search for poses with the learned potential PET-MAD-S 1.6.0 and D3 (68 atoms): 398 s on 16 vCPUs (Intel Xeon).", "r²SCAN+rVV10 first steps from several poses in the DFT code, 4 runs (68 atoms): 121 to 496 s each on 8 vCPUs (AMD EPYC, Intel Xeon).", "r²SCAN+rVV10 relaxation, 2 runs (68 atoms): 317 to 418 s each on 8 vCPUs (Intel Xeon).", "r²SCAN+rVV10 forces at displaced structures, for vibrations, in the DFT code (68 atoms): 791 s on 8 vCPUs (AMD EPYC).", "r²SCAN+rVV10 single point, 4 runs (68 atoms): 182 to 696 s each on 8 vCPUs (AMD EPYC, Intel Xeon).", "rev-vdW-DF2 relaxation, 2 runs (68 atoms): 52 to 53 s each on 8 vCPUs (AMD EPYC).", "rev-vdW-DF2 single point, 2 runs (68 atoms): 39 to 47 s each on 8 vCPUs (AMD EPYC).", "vdW-DF2 relaxation, 2 runs (68 atoms): 79 to 119 s each on 8 vCPUs (AMD EPYC).", "vdW-DF2 single point, 2 runs (68 atoms): 49 to 199 s each on 8 vCPUs (AMD EPYC, Intel Xeon).", "RPBE relaxation, 2 runs (68 atoms): 43 to 104 s each on 8 vCPUs (AMD EPYC).", "RPBE single point, 2 runs (68 atoms): 45 to 103 s each on 8 vCPUs (AMD EPYC, Intel Xeon)."]}